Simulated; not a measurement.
{"conductor": "Ru (hcp)", "boundary": "(21-31) twin boundary", "disorientation_deg": 32, "guest": "Ag", "series": ["The resistance that guests add to the (21-31) twin boundary of Ru (hcp)", "The resistance that Ag adds to conductors' grain boundaries"], "method": "Landauer transmission at zero bias between two semi-infinite perfect crystals, from plane-wave PAW DFT in our DFT code, in r²SCAN, PBEsol and LAK (the meta-GGA of Lebeda, Aschebrock and Kümmel), all on one structure. The junction's potential comes from a slab of 108 atoms, with about 15 Å or more of each crystal, k-points that span 38 Å or more, a Gaussian smearing of 0.1 eV and no search for lower electronic states. Each crystal's potential comes from a bulk run of its own. The plane waves fade out smoothly around 450 eV in r²SCAN, 360 eV in PBEsol and 570 eV in LAK. The conductance per area, G, is averaged over the electrons' energies at 300 K, with the atoms at rest, and is summed over 507 inequivalent k-points in r²SCAN, which the program refined. With G₁ and G₂ the perfect crystals' ballistic conductances, the specific resistance is 1/G − (1/G₁ + 1/G₂)/2, a formula that takes the arriving electrons' directions to be randomised. 1 fΩ m² is 10⁻¹⁵ Ω m². Those sizes and methods are of the cell with 3.21 guests per nm². The clean boundary has the same cutoffs, in its own repeat.", "structure_found_by": "The clean boundary is flat, ordered and at 0 K. 1,665 trials on interatomic potentials, ranked by the learned potential PET-MAD, proposed its forms. r²SCAN relaxed the best in a periodic bicrystal, whose boundaries are about 12 Å apart, and this is the lowest that ended soundly, or the simplest that ties with it. It was then set between two perfect crystals at r²SCAN's lattice, which were held at the offset of that bicrystal's grains, and r²SCAN relaxed the 18 Å between them again, in a slab with about 7 Å or more of each. At 1.07 guests per nm², a learned potential proposed the guest's sites, r²SCAN relaxed 7 of them, and the lowest sound one was taken. Each denser cell starts from that site in a smaller repeat, with no new search, so it needn't be the lowest form at its coverage, and whether it would form wasn't calculated. Every cell was relaxed as a bicrystal with guests at one of its two boundaries, whose grains could part and slide, and then between perfect crystals as the clean one was. The guests are an ordered array, and not a random one. The dilute guest had no moment over 0.1 μB, so no cell has spin.", "tests": "On 15 ordered grain boundaries in 11 conductors, 25 Å of each crystal in the slab changed the resistance by at most 0.5%. Relaxing a region about 10 Å thicker around each of those boundaries changed its resistance by at most 2%. As a second code, SIESTA with TBtrans repeated 200 of our smaller ordered boundaries in PBEsol, on the same structures and by the same formula. Of those, 95 had a guest, and 183 were drawn at random. It gave no result on 2 more. Our DFT code's whole resistance differed from SIESTA's by a median 1.3%, and by at most 20%. In seven null tests, in which the guest was the host's own atom in a shaken supercell, the resistance came within 1.5% of the clean boundary's, and our margin for a real change is twice that. Without the refined run, what the guests add in the main method moved by a median 0.2% of the clean boundary's resistance, and by at most 3%, in 51 cells of 19 cases. A null test at copper's coherent twin was then 3.6% off, so without that run the margin is 7% at a boundary that reflects under a tenth.", "lab_check": "We found no usable measurement of what a known amount of an impurity adds to a boundary's resistance. On elemental metals' clean boundaries this method missed its lab check, as in earlier studies, since real polycrystals resisted up to several times as much.", "the_dilute_site": {"about": "In r²SCAN, PBEsol and RPBE, on r²SCAN's structures, scaled to each method's lattice, at a fixed length and at 0 K. A negative energy favours the boundary over the guest's lowest site in the bulk. In 20 tests, twice the area moved such an energy by about 0.04 eV on average (3 to 6% of the mean size), and by 0.2 eV at most. The lab check above isn't of these energies.", "sort": "in place of Ru", "distance_from_the_boundary's_plane_A": 0.18}, "by_coverage": [{"guests_per_nm2": 1.07, "guests'_spacing_along_their_rows_and_between_those_A": [8.9, 10.5], "doubts": ["Some of these results are doubtful; see the notes after them."], "results": {"r²SCAN": {"specific_resistance_fOhm_m2": 0.809, "conductance_per_fOhm_m2": 0.6811, "perfect_crystal's_ballistic_conductance_per_fOhm_m2": 1.52, "percent_of_channels_reflected": 55.1, "program's_estimate_of_the_k_sum's_error_in_the_conductance_percent": 0.9}, "PBEsol": {"specific_resistance_fOhm_m2": 0.808, "conductance_per_fOhm_m2": 0.6802, "perfect_crystal's_ballistic_conductance_per_fOhm_m2": 1.51, "percent_of_channels_reflected": 55.0, "program's_estimate_of_the_k_sum's_error_in_the_conductance_percent": 0.9}, "LAK": {"specific_resistance_fOhm_m2": 0.822, "conductance_per_fOhm_m2": 0.6756, "perfect_crystal's_ballistic_conductance_per_fOhm_m2": 1.52, "percent_of_channels_reflected": 55.6, "program's_estimate_of_the_k_sum's_error_in_the_conductance_percent": 0.8}}, "clean_boundary's_specific_resistance_fOhm_m2": {"r²SCAN": 0.767, "PBEsol": 0.767, "LAK": 0.778}, "added_resistance_fOhm_m2": {"r²SCAN": 0.042, "PBEsol": 0.041, "LAK": 0.044}, "added_as_percent_of_the_clean": {"r²SCAN": 5, "PBEsol": 5, "LAK": 6}, "agreement": "All 3 methods with a value have it raise the resistance, by 5% to 6%.", "in_r²SCAN": {"guest's_neighbours_within_1.25_times_its_shortest_bonds_A": {"Ru": [2.66, 2.69, 2.7, 2.77, 2.81, 2.84, 2.85, 2.86, 2.89, 2.9, 2.9, 2.9]}, "widening_over_the_clean_boundary_A": 0.05, "grains'_slide_from_the_start_A": 0.12, "largest_change_in_a_distance_under_3.5_A_from_the_start_A": 0.1, "guest's_Bader_charge_e": -0.12}, "notes_on_the_results": {"doubts": ["In r²SCAN and PBEsol and LAK this cell or the clean one lacks the second, refined self-consistent run, so their difference is less sure."]}}, {"guests_per_nm2": 3.21, "guests'_spacing_along_their_rows_and_between_those_A": [5.0, 6.2], "doubts": ["Some of these results are doubtful; see the notes after them."], "results": {"r²SCAN": {"specific_resistance_fOhm_m2": 0.845, "conductance_per_fOhm_m2": 0.6643, "perfect_crystal's_ballistic_conductance_per_fOhm_m2": 1.51, "percent_of_channels_reflected": 56.1, "program's_estimate_of_the_k_sum's_error_in_the_conductance_percent": 0.8}, "PBEsol": {"specific_resistance_fOhm_m2": 0.838, "conductance_per_fOhm_m2": 0.6662, "perfect_crystal's_ballistic_conductance_per_fOhm_m2": 1.51, "percent_of_channels_reflected": 55.8, "program's_estimate_of_the_k_sum's_error_in_the_conductance_percent": 0.8}, "LAK": {"specific_resistance_fOhm_m2": 0.866, "conductance_per_fOhm_m2": 0.6558, "perfect_crystal's_ballistic_conductance_per_fOhm_m2": 1.52, "percent_of_channels_reflected": 56.8, "program's_estimate_of_the_k_sum's_error_in_the_conductance_percent": 0.8}}, "clean_boundary's_specific_resistance_fOhm_m2": {"r²SCAN": 0.767, "PBEsol": 0.767, "LAK": 0.778}, "added_resistance_fOhm_m2": {"r²SCAN": 0.078, "PBEsol": 0.071, "LAK": 0.088}, "added_as_percent_of_the_clean": {"r²SCAN": 10, "PBEsol": 9, "LAK": 11}, "agreement": "All 3 methods with a value have it raise the resistance, by 9% to 11%.", "in_r²SCAN": {"guest's_neighbours_within_1.25_times_its_shortest_bonds_A": {"Ru": [2.69, 2.7, 2.72, 2.75, 2.76, 2.82, 2.86, 2.89, 2.92, 2.93, 2.94, 2.94]}, "widening_over_the_clean_boundary_A": 0.14, "grains'_slide_from_the_start_A": 0.24, "largest_change_in_a_distance_under_3.5_A_from_the_start_A": 0.2, "guest's_Bader_charge_e": -0.1}, "notes_on_the_results": {"doubts": ["In r²SCAN and PBEsol and LAK this cell or the clean one lacks the second, refined self-consistent run, so their difference is less sure."]}}], "the_boundary": {"about": "In r²SCAN, for the clean boundary in the periodic bicrystal. A bond joins atoms within 3.24 Å. An atom is disturbed if its neighbours lie, as a root mean square, over a tenth of the shortest bond from their places in either grain.", "lattice_constants_A": [2.704, 2.704, 4.262], "energy_J_m2": 1.965, "excess_volume_A3_per_A2": 0.3, "repeat's_area_A2": 31.1, "the_boundary's_plane_is": "no mirror or glide plane", "disturbed_atoms_per_nm2": 35.3, "net_bonds_missing_per_nm2": 22.5, "shortest_distances_A": {"bicrystal": {"Ru–Ru": 2.33}, "bulk": {"Ru–Ru": 2.64}}}, "structure_at_3.21_guests_per_nm2": {"guest's_place_among_the_atoms_between_counted_from_0": 19, "repeat_in_the_plane_A": [[5.0477, 0.0, 0.0], [-1.4262, 6.1701, 0.0]], "lower_crystal": {"fills_the_heights_below_A": 3.778, "vectors_A": [[5.0477, 0.0, 0.0], [-1.4262, 6.1701, 0.0], [1.4486, 2.1125, 0.8666]], "atoms_A": [["Ru", -0.525, 2.923, 6.017], ["Ru", -3.049, 2.626, 6.739]]}, "atoms_between_A": [["Ru", 1.273, 2.465, 4.136], ["Ru", 0.201, 4.868, 4.284], ["Ru", 2.723, 4.573, 5.009], ["Ru", 3.076, 0.81, 5.148], ["Ru", 0.552, 0.514, 5.87], ["Ru", -0.522, 2.928, 6.008], ["Ru", 2.006, 2.623, 6.73], ["Ru", 0.925, 5.045, 6.899], ["Ru", 3.451, 4.741, 7.63], ["Ru", 3.812, 0.979, 7.763], ["Ru", 1.279, 0.689, 8.475], ["Ru", 0.19, 3.071, 8.594], ["Ru", 2.729, 2.817, 9.303], ["Ru", 1.609, 5.201, 9.477], ["Ru", -0.879, 4.878, 10.207], ["Ru", 4.517, 1.144, 10.321], ["Ru", 1.941, 0.88, 11.097], ["Ru", 0.951, 3.267, 11.119], ["Ru", 3.452, 2.864, 11.93], ["Ag", 2.396, 5.526, 12.296], ["Ru", -0.165, 6.074, 13.171], ["Ru", 0.753, 3.48, 13.428], ["Ru", 3.366, 3.86, 14.217], ["Ru", 4.404, 1.462, 14.226], ["Ru", 1.852, 1.718, 14.978], ["Ru", 1.498, 5.491, 15.096], ["Ru", -1.031, 5.777, 15.838], ["Ru", 0.065, 3.379, 16.031], ["Ru", 2.591, 3.677, 16.708], ["Ru", 3.683, 1.27, 16.832], ["Ru", 1.162, 1.562, 17.562], ["Ru", 0.808, 5.329, 17.698], ["Ru", 3.332, 5.625, 18.428], ["Ru", -0.646, 3.208, 18.585], ["Ru", 1.877, 3.51, 19.31], ["Ru", 2.955, 1.1, 19.446], ["Ru", 0.432, 1.394, 20.171], ["Ru", 0.075, 5.157, 20.313], ["Ru", 2.601, 5.455, 21.033], ["Ru", 3.673, 3.048, 21.181]], "upper_crystal": {"fills_the_heights_above_A": 21.541, "vectors_A": [[-5.0477, 0.0, 0.0], [1.4262, -6.1701, 0.0], [-1.4486, -2.1125, 0.8666]], "atoms_A": [["Ru", 4.4, 3.212, 18.58], ["Ru", 6.924, 3.508, 19.302]]}}, "run_times": ["r²SCAN relaxation between two leads, in our DFT code (72 atoms): 11 s on one H200.", "r²SCAN relaxation of a bicrystal and its third vector, in our DFT code, 2 runs (168 atoms): 310 to 434 s each on 32 vCPUs (AMD EPYC 9755).", "r²SCAN relaxation between two leads, in our DFT code, 2 runs (72 to 216 atoms): 153 to 658 s each on 32 vCPUs (AMD EPYC, AMD EPYC 9755).", "r²SCAN transmission in our DFT code (324 atoms): 369 s on one H100.", "PBEsol transmission in our DFT code, 2 runs (108 to 324 atoms): 102 to 504 s each on one H100.", "LAK transmission in our DFT code (324 atoms): 665 s on one H100.", "r²SCAN transmission in our DFT code, 2 runs (108 atoms): 1,259 to 1,850 s each on 32 vCPUs (AMD EPYC 9755).", "LAK transmission in our DFT code, 2 runs (108 atoms): 1,125 to 2,725 s each on 32 vCPUs (AMD EPYC, AMD EPYC 9755).", "r²SCAN relaxation of a bicrystal and its third vector, in our DFT code, 2 runs (56 atoms): 125 to 149 s each on 16 vCPUs (Intel Xeon, Intel Xeon 6975P-C).", "PBEsol transmission in our DFT code (108 atoms): 898 s on 32 vCPUs (AMD EPYC)."]}